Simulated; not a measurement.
{"material": "amorphous Ge₂₀Ag₁₁Se₄₇S₂₂", "nominal_atomic_percent": {"Ag": 11.0, "Ge": 20.0, "S": 22.0, "Se": 47.0}, "how_its_cells_were_made": "The learned potential PET-MAD-S 1.6 cooled 6 melts of about 99 atoms (starting temperature 1200 to 1400 K) at 13 to 15 K/ps, under 1 GPa and with its pressure corrected to DFT's, to 45% of their starting temperature, and then to 300 K in a few ps. VASP, in r²SCAN+rVV10 without spin, then relaxed each glass's atoms and volume at 0 K. The melts were cooled under a load, which was chosen to bring six trial glasses near their measured densities. So fast a quench leaves more disorder than a real glass has, and the composition may really crystallise or unmix.", "cell": "Number 2 of 6. One cell's values scatter about the glass's.", "atoms_in_the_cell": {"Ag": 12, "Ge": 20, "S": 22, "Se": 47}, "structure": {"method": "A learned potential's quench, last relaxed in r²SCAN+rVV10 by our DFT code.", "cubic_cell_side_angstrom": 13.999, "positions_angstrom": {"Ag": [[4.61, 10.9, 2.06], [11.76, 0.71, 8.22], [10.11, 4.02, 10.09], [9.86, 9.12, 4.73], [2.8, 6.78, 10.24], [7.02, 2.75, 8.04], [13.71, 11.86, 8.35], [0.31, 3.98, 9.11], [4.31, 4.58, 11.44], [3.96, 13.45, 3.42], [0.95, 13.48, 6.28], [6.47, 5.11, 9.52]], "Ge": [[11.92, 7.02, 8.39], [1.62, 3.01, 5.88], [8.99, 5.15, 6.97], [7.21, 1.38, 2.2], [13.37, 7.25, 3.54], [1.5, 10.06, 11.36], [13.65, 10.78, 13.62], [11.88, 10.9, 1.97], [7.13, 0.94, 5.02], [1.91, 3.07, 2.75], [5.33, 13.54, 13.94], [3.58, 11.9, 7.35], [7.57, 12.83, 12.24], [7.69, 5.41, 12.85], [10.2, 13.93, 3.33], [10.14, 12.05, 10.37], [5.83, 7.82, 11.95], [13.83, 6.8, 5.95], [9.0, 6.87, 1.62], [10.33, 11.64, 7.41]], "S": [[8.56, 4.82, 0.83], [13.79, 11.97, 1.52], [7.91, 3.89, 11.33], [11.5, 10.22, 13.87], [8.3, 11.03, 11.16], [11.44, 10.63, 9.25], [7.01, 2.85, 3.87], [5.51, 13.46, 11.7], [12.76, 8.53, 6.97], [0.09, 11.82, 11.71], [6.57, 13.51, 3.35], [7.19, 12.36, 0.39], [4.82, 9.61, 12.88], [9.48, 13.37, 8.7], [2.08, 6.66, 6.2], [11.26, 5.6, 11.62], [9.98, 11.73, 2.81], [6.62, 9.24, 2.65], [12.28, 2.59, 9.95], [9.39, 1.17, 1.65], [1.06, 9.07, 13.33], [3.54, 12.82, 0.93]], "Se": [[1.37, 7.84, 2.38], [0.22, 3.95, 4.16], [1.74, 6.13, 0.82], [5.34, 2.62, 10.14], [1.08, 5.19, 11.28], [10.99, 13.35, 12.15], [7.64, 8.65, 0.73], [2.0, 1.42, 10.77], [9.63, 3.0, 7.77], [5.52, 1.03, 6.75], [3.32, 4.71, 1.78], [12.7, 2.2, 12.0], [5.73, 12.91, 7.74], [8.54, 6.97, 3.97], [8.29, 7.61, 12.07], [5.81, 1.87, 0.41], [5.06, 7.62, 2.95], [0.96, 8.63, 9.54], [4.47, 9.71, 7.67], [3.36, 2.05, 8.97], [0.93, 1.46, 1.26], [6.7, 5.3, 6.83], [9.06, 0.69, 11.94], [11.23, 7.3, 0.93], [5.21, 7.38, 9.76], [12.38, 4.43, 12.99], [12.7, 5.07, 7.17], [3.3, 2.06, 4.4], [3.78, 10.69, 11.18], [0.33, 1.69, 7.27], [2.65, 12.01, 5.18], [12.18, 12.72, 6.36], [9.6, 6.87, 8.62], [13.01, 7.34, 10.53], [2.48, 4.79, 7.35], [9.36, 0.37, 5.52], [5.58, 9.85, 5.63], [3.8, 9.26, 4.11], [8.68, 10.32, 6.6], [12.69, 1.87, 1.64], [2.14, 3.28, 12.24], [10.17, 5.49, 4.92], [12.29, 9.41, 3.85], [5.39, 5.94, 13.39], [12.44, 0.58, 3.67], [2.1, 12.34, 9.14], [12.21, 5.63, 2.25]]}}, "density": {"method": "The volume that VASP's r²SCAN+rVV10 gave after the learned potential's quench.", "known_error": "It was about 4% under the measured density in 32 chalcogenide glasses and films.", "g_per_cm3": 4.34}, "thermal_conductivity": {"method": "Calculated by the harmonic theory of Allen and Feldman, in r²SCAN+rVV10 without spin, by our plane-wave PAW DFT code. That relaxed the cell's atoms again at its volume, to 0.003 eV/Å, and found its force constants by perturbation theory, at 420 eV and Γ. They were interpolated to 4×4×4 wavevectors. The long-ranged forces of the Born charges are left out in this cell, where the filled and empty levels at that k-point, which may be a defect's, lie within 0.5 eV, and the levels there are smeared by 0.05 eV. A mode's diffusivity sums its couplings to the others by the heat flux, and we gave that sum's delta function a Gaussian's standard deviation of 0.43 meV, which is four spacings of the lower half of the modes. The modes have Bose–Einstein statistics, and the structure is frozen at every temperature. Anharmonicity, the long free paths of sound waves, any electrons' heat and a film's interfaces are left out.", "known_error": "It usually reads low, and it failed its check on changes. For about 35 chalcogenide glasses and films at room temperature, it gave a median of about 0.75 of the measured value, and 0.6 to 1.15 for eight in ten. Most bulk selenides read about 0.7, as did Ge₂Sb₂Te₅, the best-measured film, while one laboratory's films and two Te-rich glasses mostly read high. It followed the changes among bulk Ge–Ga–Se glasses, but among like tellurides it did worse than assuming none. Other temperatures are unchecked, and many such glasses soften or crystallise below 600 K.", "at_300_k_w_per_m_k": 0.147, "along_x_y_and_z_at_300_k_w_per_m_k": [0.15, 0.123, 0.166], "by_temperature_w_per_m_k": {"100 K": 0.133, "150 K": 0.141, "200 K": 0.144, "250 K": 0.146, "300 K": 0.147, "400 K": 0.148, "500 K": 0.148, "600 K": 0.148}, "notes_on_the_results": {"cautions": ["It had an imaginary mode of 4.1 cm⁻¹ at Γ, and was pushed along that and relaxed again."]}}, "run_times": ["r²SCAN+rVV10 relaxation, perturbation theory and Allen–Feldman sums in our DFT code (101 atoms): 6,610 s on 16 vCPUs (AMD EPYC)."]}